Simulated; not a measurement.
{"formula": "Cs2SiIBr5", "space_group": "I4mm", "property": "effective masses", "method": {"name": "r²SCAN+rVV10 without spin–orbit coupling or phonons, as the bare bands' conductivity masses, averaged over each edge's carriers at 300 K", "program": "The DFT code and BoltzTraP2 26.3.1", "known_error": "In our tests against HSE06 with spin–orbit coupling, r²SCAN's mean masses were 8% off for the electrons of 12 semiconductors and 13% off for the holes of nine, which were mostly too light."}, "notes": ["A carrier's mass is the harmonic mean over directions.", "The distance to the next band is the least at one k-point, among the states within 0.1 eV of the edge.", "Spin–orbit coupling on its heavy atoms can change the masses markedly.", "Spin–orbit coupling splits a degenerate valence top, and can make the holes' density-of-states mass lighter.", "The remaining notes are on the crystal's structure and ground state.", "The gap of a halide in r²SCAN+rVV10 is typically 25 to 35% too narrow, by our tests.", "With spin–orbit coupling a gap in r²SCAN+rVV10 is usually too narrow, so it needn't be nearer the real one than the gap without."], "values": {"electron_mass_mₑ": 0.44, "electron_masses_by_direction_mₑ": {"in the ab plane": 0.48, "along c": 0.38}, "electron_density_of_states_mass_mₑ": 0.43, "effective_density_of_conduction_states_at_300_K_per_cm3": 7e+18, "conduction_bottom_at": "Γ", "distance_to_the_next_conduction_band_eV": 3.6, "hole_mass_mₑ": 1.4, "hole_masses_by_direction_mₑ": {"in the ab plane": 2.0, "along c": 0.84}, "hole_density_of_states_mass_mₑ": 2.7, "effective_density_of_valence_states_at_300_K_per_cm3": 1.1e+20, "valence_top_at": "Γ", "distance_to_the_next_valence_band_eV": 0.0}, "structure": {"cell": {"a": 7.667, "c": 10.516}, "sites": [["Cs", "4b", 0, 0.5, 0], ["Si", "2a", 0, 0, 0.2483], ["I", "2a", 0, 0, 0.5034], ["Br", "2a", 0, 0, 0.0188], ["Br", "8c", 0.2236, 0.2236, 0.2496]], "relaxed_in": "r²SCAN+rVV10", "starting_structure": "a calculated one from the Alexandria database"}, "ground_state": {"method": "r²SCAN+rVV10", "program": "dft", "energy_above_hull_meV_per_atom": 36, "magnetic_order": "none"}, "notes_on_the_results": {"notes": ["Two bands meet at the valence top, to within 5 meV."]}, "run_times": {"this_property": ["r²SCAN+rVV10 single point with band energies, 2 runs (9 atoms, 3×3×3 k-mesh): 9 s (bands at 19 k-points) and 11 s (bands at 27 k-points) on 4 vCPUs (Intel Xeon).", "r²SCAN+rVV10 single point with band energies, 4 runs (9 atoms, 3×3×3 k-mesh): from 14 s (bands at 251 k-points) to 31 s (bands at 320 k-points) on 16 vCPUs, summing to 80 s.", "BoltzTraP2, band interpolation and Boltzmann transport (9 atoms, 4 bands, 406 irreducible k-points): 15 s on 4 vCPUs (AMD EPYC).", "Together these used 24 vCPU-minutes."]}}